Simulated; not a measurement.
{"formula": "Mg3FeAl12Si4O24(BO3)4", "space_group": "Pm", "property": "refractive index and optical absorption", "method": {"name": "r²SCAN+U by independent particles, moved to HSE06's gap, without excitons, local fields, phonons or spin–orbit coupling", "program": "dft", "known_error": "We have no test on magnets, and in our tests on 54 other crystals with direct gaps over 1.2 eV, it missed the refractive index measured below the gap by 3% on average."}, "notes": ["In a magnet one shift for all transitions is crude, and those within an ion's own shell, which colour many such crystals, are missing.", "The onsets share the error of HSE06's gap. In our tests on 44 magnetic insulators of 3d metals, HSE06 missed the measured gap, mostly an edge of absorption, by 0.7 eV on average, and was usually too wide.", "The remaining notes are on the crystal's structure and ground state.", "In our tests on oxides, the gap in r²SCAN with a U missed measured ones by 0.5 eV on average, and was about as often too wide as too narrow.", "r²SCAN+U can choose the wrong magnetic order, or give one to a crystal that really has none."], "values": {"refractive_index_at_long_wavelengths": 1.6, "electronic_permittivity": 2.57, "refractive_index_at_589_nm": 1.62, "refractive_index_at_589_nm_by_polarisation": {"nearly perpendicular to the ab plane": 1.6, "along b": 1.62, "at 3° from a": 1.63}, "birefringence_at_long_wavelengths": 0.027, "birefringence_at_589_nm": 0.029, "abbe_number": 73, "onset_of_direct_absorption_at_1_per_μm_eV": 6.28, "onset_above_band_gap_eV": 2.34, "onset_of_direct_absorption_at_10_per_μm_eV": 7.77, "direct_absorption_at_589_nm_per_μm": 0, "efficiency_of_an_ideal_solar_cell_0.5_μm_thick_by_direct_absorption_percent": 0.0}, "structure": {"cell": {"a": 10.348, "b": 5.759, "c": 11.003, "beta": 90.19}, "sites": [["Mg", "1a", 0.0004, 0, -0.0007], ["Mg", "1a", 0.3147, 0, 0.5004], ["Mg", "1b", 0.4995, 0.5, 0.9381], ["Fe", "1b", 0.8077, 0.5, 0.4364], ["Al", "1a", 0.1339, 0, 0.7716], ["Al", "1a", 0.1821, 0, 0.2712], ["Al", "1b", 0.6344, 0.5, 0.1651], ["Al", "1b", 0.6811, 0.5, 0.6694], ["Al", "2c", 0.4085, 0.2498, 0.2195], ["Al", "2c", 0.4069, 0.2499, 0.7199], ["Al", "2c", 0.909, 0.2499, 0.2171], ["Al", "2c", 0.9075, 0.2497, 0.7191], ["Si", "1a", 0.3415, 0, 0.9564], ["Si", "1a", 0.975, 0, 0.4552], ["Si", "1b", 0.4709, 0.5, 0.4833], ["Si", "1b", 0.8414, 0.5, 0.9817], ["B", "1a", 0.6576, 0, 0.2197], ["B", "1a", 0.6582, 0, 0.7205], ["B", "1b", 0.1562, 0.5, 0.7187], ["B", "1b", 0.1598, 0.5, 0.2177], ["O", "1a", 0.0276, 0, 0.195], ["O", "1a", 0.1335, 0, 0.4308], ["O", "1a", 0.183, 0, 0.9312], ["O", "1a", 0.2887, 0, 0.6975], ["O", "1a", 0.3618, 0, 0.3197], ["O", "1a", 0.3826, 0, 0.0995], ["O", "1a", 0.5282, 0, 0.7164], ["O", "1a", 0.7874, 0, 0.215], ["O", "1a", 0.9327, 0, 0.5979], ["O", "1a", 0.9548, 0, 0.8186], ["O", "1b", 0.03, 0.5, 0.2198], ["O", "1b", 0.2861, 0.5, 0.723], ["O", "1b", 0.4334, 0.5, 0.3396], ["O", "1b", 0.4551, 0.5, 0.1192], ["O", "1b", 0.5256, 0.5, 0.7425], ["O", "1b", 0.629, 0.5, 0.5105], ["O", "1b", 0.6827, 0.5, 0.0057], ["O", "1b", 0.7908, 0.5, 0.2361], ["O", "1b", 0.8602, 0.5, 0.6215], ["O", "1b", 0.8821, 0.5, 0.839], ["O", "2c", 0.0882, 0.295, 0.7177], ["O", "2c", 0.228, 0.2951, 0.2177], ["O", "2c", 0.4, 0.2276, 0.8905], ["O", "2c", 0.413, 0.2724, 0.5491], ["O", "2c", 0.5893, 0.2051, 0.2207], ["O", "2c", 0.7265, 0.2045, 0.7214], ["O", "2c", 0.9004, 0.2715, 0.0467], ["O", "2c", 0.9184, 0.228, 0.3873]], "relaxed_in": "r²SCAN+U (U = 2.5 eV on Fe)", "starting_structure": "a calculated one from the Materials Project"}, "ground_state": {"method": "r²SCAN+U", "program": "dft", "energy_above_hull_meV_per_atom": 0, "magnetic_order": "antiferromagnetic"}, "notes_on_the_results": {"notes": ["Every transition is moved up by 0.61 eV, which makes the least direct gap 3.94 eV, as in HSE06. That is also its band gap.", "The transition across r²SCAN+U's least direct gap is forbidden or nearly so: its Kane energy 2|p|²/m is under 0.01 eV. No transition at that point up to 3.0 eV higher has a mean Kane energy of 1 eV.", "Direct absorption that is under 1 per μm, but can still matter in a thick piece, begins at the least direct gap of 3.94 eV.", "Some polarisation reaches 1 per μm at 4.51 eV, and each has done so by 6.37 eV. But they don't all reach it at once until 6.67 eV.", "Up to 11 eV, the mean ε₂, smoothed by 0.1 eV, has a peak of 1.9 at 10.0 eV."]}, "run_times": {"this_property": ["HSE06 single point with band energies (120 atoms, 4 k-points, bands at 1 k-point, spin-polarised): 97 s on 32 vCPUs (AMD EPYC).", "r²SCAN+U single point with independent-particle optics (120 atoms, 32 k-points, 641 bands, k·p interpolation between the k-points, spin-polarised): 10 min on 16 vCPUs (AMD EPYC).", "r²SCAN+U single point with independent-particle optics (120 atoms, 32 k-points, 1 k-point for the optics, 181 empty bands, spin-polarised): 15 min on 16 vCPUs (AMD EPYC).", "Together these used 7.5 vCPU-hours."]}}